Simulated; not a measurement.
{"formula": "BiInSe3", "space_group": "Pnma", "property": "electric field gradients and quadrupole couplings", "method": {"name": "r²SCAN+rVV10", "program": "dft", "known_error": "In our tests on 74 crystals, 83 quadrupole couplings of various elements lay typically 10% from the measured ones, and within 25% four times in five, though small ones can be far off."}, "notes": ["The gradients are for atoms at rest. Vzz is the tensor's principal value of largest size. A coupling is the size of eQVzz/h, for the isotope's tabulated quadrupole moment Q (Stone, IAEA, INDC(NDS)-0833, 2021, and for Bi arXiv:2503.19488). A site's number counts its element's sites in the structure's order. The gradients are calculated with harder PAW data than usual, which can change the gradients at elements other than Bi by about a tenth.", "Spin–orbit coupling is left out, which can move the gradients at and beside Bi and In. In our tests it moved some heavy elements' by next to nothing, and Bi's in Bi₂Se₃ by over half.", "The remaining notes are on the crystal's structure and ground state.", "Without spin–orbit coupling, the gap in r²SCAN+rVV10 of a compound of Pb, Bi or Po can be far wider than the real one, as it is in PbTe and Bi₂Te₃.", "With spin–orbit coupling a gap in r²SCAN+rVV10 is usually too narrow, so it needn't be nearer the real one than the gap without."], "caution": "The crystal's structure or ground state is in some doubt; see the notes after the results.", "values": {"sites": {"Bi": {"Vzz_1e21_V_per_m2": -22.4, "asymmetry": 0.42, "Vzz_axis": "at 34° to its shortest bond (to Se)", "isotope": "209Bi", "quadrupole_coupling_size_MHz": 228, "highest_NQR_line_MHz": 37.5}, "In": {"Vzz_1e21_V_per_m2": -7.07, "asymmetry": 0.66, "isotope": "115In", "quadrupole_coupling_size_MHz": 132, "highest_NQR_line_MHz": 21.2}, "Se1": {"Vzz_1e21_V_per_m2": 6.36, "asymmetry": 0.51}, "Se2": {"Vzz_1e21_V_per_m2": 10.1, "asymmetry": 0.18}, "Se3": {"Vzz_1e21_V_per_m2": -12.1, "asymmetry": 0.14}}}, "structure": {"cell": {"a": 9.821, "b": 4.073, "c": 13.677}, "sites": [["Bi", "4c", 0.0224, 0.25, 0.1474], ["In", "4c", 0.1523, 0.25, 0.5446], ["Se", "4c", -0.0003, 0.25, 0.3822], ["Se", "4c", 0.1634, 0.25, 0.9716], ["Se", "4c", 0.3023, 0.25, 0.7094]], "relaxed_in": "r²SCAN+rVV10", "starting_structure": "a calculated one from the Alexandria database"}, "ground_state": {"method": "r²SCAN+rVV10", "program": "dft", "energy_above_hull_meV_per_atom": 0, "magnetic_order": "none"}, "notes_on_the_results": {"notes": ["By Löwdin's projections, Bi's p orbital along the axis of Vzz holds 0.82 electrons, and the two across it 0.75 each on average. These counts move charge from anions to cations, so they compare only between sites with like neighbours, and to about 0.03 electron. In our tests an imbalance of under 0.2 electron followed the gradient poorly.", "The remaining notes are on the crystal's structure and ground state.", "The ground state's band edges weren't searched for again with spin–orbit coupling, so its gap with that may be too wide."]}, "run_times": {"this_property": ["r²SCAN+rVV10 single point with electric field gradients (20 atoms, 72 k-points, 800 eV cutoff): 50 s on 16 vCPUs (AMD EPYC).", "r²SCAN+rVV10 single point (20 atoms, 72 k-points): 30 s on 16 vCPUs (AMD EPYC).", "Together these used 21 vCPU-minutes."]}}